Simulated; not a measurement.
{"formula": "YPdSn2", "space_group": "P4/nmm", "property": "optical response and colour of a metal", "method": {"name": "r²SCAN", "program": "dft", "known_error": "In our tests on 21 metals, its reflectance near 633 nm missed the measured one by 4 percentage points in the median, but by 19 to 28 in copper, TiN and AuAl₂, and in an earlier test by 38 in VN."}, "notes": ["The spectrum is that of independent particles, without local fields or spin–orbit coupling. The free electrons' damping isn't calculated, but taken as 0.1 eV. The transitions between bands are smeared by 0.1 eV, and their lifetimes, which would smooth peaks and dips, are left out.", "A reflectance is a flat surface's at normal incidence, and the colour is that of its mirror reflection in daylight. They and ε are means over polarisations. The film is free-standing and has that mean ε, and the sunlight is AM1.5G. The sphere is far smaller than the wavelength, and a value for a range is a mean over photon energy.", "The lowest plasmon is taken as the first energy at which ε₁ rises through zero with an ε₂ under 2, or under 5 if that zero is sharp. The strongest peak of energy loss can lie far higher. Over 8 eV ε₁ often grazes zero, so the plasmon can be many eV wide, and another zero could have counted. Its energy hasn't been tested against measurement."], "caution": "The crystal's structure or ground state is in some doubt; see the notes after the results.", "values": {"unscreened_plasma_energy_of_free_electrons_eV": 4.86, "least_unscreened_plasma_energy_over_polarisations_eV": 1.07, "polarisation_of_plasmon_and_onset": "across c", "lowest_plasmon_eV": 13.12, "interband_onset_eV": null, "reflectance_percent": {"450 nm": 54, "550 nm": 55, "633 nm": 53, "650 nm": 53}, "permittivity_at_633_nm": {"ε1": 4.8, "ε2": 19}, "interband_ε2": {"0.5 eV": 12, "0.75 eV": 13, "1 eV": 22, "1.25 eV": 19, "1.5 eV": 19, "2 eV": 19, "3 eV": 14, "5 eV": 9.6}, "colour_CIELAB": {"L*": 78, "a*": 0, "b*": 0, "C*": 0}, "sunlight_absorbed_by_an_opaque_piece_percent": 42, "daylight_through_a_10_nm_film_percent": 23, "width_of_hyperbolic_range_eV": 0.56, "absorption_of_a_small_sphere_in_water_um2_per_um3": {"400 to 700 nm": 15, "700 to 1350 nm": 5.1}, "mean_interband_ε2_from_800_to_2500_nm": 17}, "structure": {"origin_choice": 2, "cell": {"a": 4.334, "c": 9.971}, "sites": [["Y", "2c", 0.25, 0.25, 0.255], ["Pd", "2c", 0.25, 0.25, 0.8223], ["Sn", "2a", 0.75, 0.25, 0], ["Sn", "2c", 0.25, 0.25, 0.5577]], "relaxed_in": "r²SCAN", "starting_structure": "a calculated one from the Alexandria database"}, "ground_state": {"method": "r²SCAN", "program": "dft", "energy_above_hull_meV_per_atom": 42, "magnetic_order": "none"}, "notes_on_the_results": {"notes": ["The free electrons' plasma energy is 4.86 eV (5.9 across c and 1.1 along c). The plasmon is given for light polarised across c, where the crystal conducts best. That polarisation's ε₁ first rises through zero at 4.48 eV, but with an ε₂ of 6.9 that is too damped to count as a plasmon. The lowest zero that is sharp, or has little loss, is the plasmon at 13.12 eV.", "Up to 8 eV, the mean ε₂ of the transitions between bands has a local peak of 22 at 1.1 eV. For light polarised across c, the ε₂ of the transitions between bands is already over 1 at 0.3 eV, the lowest energy that is looked at, so no onset is given. A clear window, in which it stays under 1 just above the plasmon, is looked for only where the plasmon lies under 5 eV.", "At 633 nm, by axis, ε is −1.8 + 16i across c and 18 + 25i along c.", "The absorption of a small sphere of it in water has no strong, clear peak between 0.5 and 5 eV, but rises to 54 μm² per μm³ by 5 eV. The sphere's plasmon needs ε₁ near −3.5 and a small ε₂.", "From 0.3 eV, the lowest energy that is looked at, to 0.86 eV the crystal is hyperbolic: ε₁ is negative for one polarisation and positive for another, and in both larger in size than ε₂. The loss matters least at 0.58 eV, where ε is −84 + 29i across c and 25 + 8.8i along c. Its upper end is set by the negative ε₁, and just beyond it ε is −21 + 22i across c.", "The remaining notes are on the crystal's structure and ground state.", "The crystal lies 42 meV per atom above another structure of this formula, one from Alexandria in space group Pnma."]}, "run_times": {"this_property": ["r²SCAN single point with independent-particle optics (8 atoms, 294 k-points, 147-point k-mesh for the optics, 131 bands, k·p interpolation between the k-points): 92 s on 4 vCPUs (Intel Xeon)."]}}